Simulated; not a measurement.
{"formula": "Fe12CoGe3", "space_group": "Pm-3m", "property": "phonon-limited electrical resistivity", "method": {"name": "Harmonic phonons and their coupling to each spin's electrons by linear response in PBEsol, without spin–orbit coupling, and then the Boltzmann equation with the spins held in the ground state's order, whose result our own script scales to the converged plasma energies", "program": "dft", "known_error": "It leaves out magnons and disorder of the spins, and in our tests it gave 0.24 to 0.79 times the measured resistivities of seven magnets that are ordered at 300 K, and Fe's current a polarisation of 21%, against 77% measured in a film (arXiv:2412.20531)."}, "notes": ["The mesh of phonons stands for a supercell 11 Å wide.", "The current is shared between the spins by Ziman's formula, as if only phonons scattered, and no collision flipped a spin.", "Magnons and disorder of the spins are left out. They add to the resistivity and mix the two spins' currents, the more so the nearer the ordering temperature is, which isn't calculated here.", "A magnet's phonons are interpolated plainly, with no correction from the mesh for the Fermi surface, which can put λ a fifth or more off.", "These numbers are for spins that are held in order, which can itself make directions differ. If the real crystal orders only below 300 K, or not at all, then at 300 K its current isn't polarised, and any disordered moments may scatter more than the phonons do.", "It's in PBEsol since we don't run r²SCAN's linear response on magnets.", "The remaining notes are on the crystal's structure and ground state.", "r²SCAN puts the magnetic metals Cr, Fe and Co too low in energy beside many of their compounds, so one that has been made can seem unstable, most of all where that element is among its competing phases.", "r²SCAN can give a metal moments that are too large, or that the real one lacks, and can choose the wrong order."], "caution": "Some of these results are doubtful; see the notes after them.", "structure": {"cell": {"a": 5.769}, "sites": [["Fe", "1a", 0, 0, 0], ["Fe", "3d", 0.5, 0, 0], ["Fe", "8g", 0.2476, 0.2476, 0.2476], ["Co", "1b", 0.5, 0.5, 0.5], ["Ge", "3c", 0, 0.5, 0.5]], "relaxed_in": "r²SCAN", "starting_structure": "a calculated one, made by putting other elements into a structure from the Materials Project or the Crystallography Open Database and relaxing it with the learned potential PET-OMat"}, "values": {"resistivity_300K_microohm_cm": 27, "current_weighted_mean_free_path_300K_nm": 8.5, "currents_spin_polarisation_towards_the_majority_percent": 85, "carriers_by_spin": {"majority": {"plasma_energy_eV": 2.6, "states_at_fermi_level_per_eV_per_atom": 0.27, "electron_phonon_coupling_lambda": 0.17, "transport_electron_phonon_coupling": 0.17}, "minority": {"plasma_energy_eV": 1.9, "states_at_fermi_level_per_eV_per_atom": 0.9, "electron_phonon_coupling_lambda": 1.03, "transport_electron_phonon_coupling": 1.08}}}, "ground_state": {"method": "r²SCAN", "program": "dft", "energy_above_hull_meV_per_atom": 64, "magnetic_order": "ferromagnetic"}, "notes_on_the_results": {"notes": ["The values aren't for the structure given, but for the one to which it relaxes again in PBEsol, where its volume is 7.3% smaller. The moments within its atoms' spheres are 28% below the ground state's, and its net moment is 24.29 μB per formula unit, against the ground state's 32.88.", "Any mean free path isn't scaled to the converged plasma energies, and its convergence wasn't checked. With an eighth of the points on the mesh for the Fermi surface, the resistivity differs by 3%. For a spin that carries much of the current, the density of states on the mesh for the Fermi surface is 10% below the converged one, so λ is probably about as much too low. The phonons' own mesh wasn't refined."]}, "run_times": {"this_property": ["PBEsol single point, 2 runs (16 atoms, spin-polarised): 6 s (54 k-points) and 28 s (500 k-points) on 4 vCPUs.", "PBEsol relaxation (16 atoms, 256 k-points, spin-polarised, 7 steps): 7 s on 16 vCPUs (AMD EPYC).", "PBEsol DFPT electron–phonon coupling with its ground state and Boltzmann resistivity (16 atoms, 6×6×6 k-mesh, 2×2×2 q-mesh, 16×16×16 fine k- and q-mesh, spin-polarised): 79 min on 60 vCPUs (AMD EPYC).", "Together these used 79 vCPU-hours."]}}